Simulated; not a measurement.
{"title": "HCl turning NH₂ into NH₃, on bare β-Si₃N₄(0001) (after 2 HCl)", "sort": "an anion's removal by an acid", "process": "chemical etching, by neutral molecules or atoms in a vacuum, with no ions, light or solvent", "equation": "*Si + *NH₂ + HCl(g) → *Si–Cl + NH₃(g)", "notation": "A star marks an atom that is bound to the rest of the solid, a dot a dangling bond, and (g) one molecule or atom in the gas. A cation is written with every halogen that touches it, shared ones included, and without its other anions, so that isn't its valence.", "surface": "bare β-Si₃N₄(0001). The surface had already been through *Si + *N + HCl(g) → *Si–Cl + *N–H. Then came *Si + *NH + HCl(g) → *Si–Cl + *NH–H. Each earlier step gave the lowest such product that a search found, whatever its barrier.", "molecules": ["HCl, hydrogen chloride"], "series": [{"series": "A molecule parts over two of the surface's atoms (the etchant: HCl; the proton's relay: none; the earlier steps: 2 × HCl on one anion; the atoms to which its halves are drawn: a cation and NH₂)", "what_changes": "the surface and its site", "here": "bare β-Si₃N₄(0001); Si and NH₂"}, {"series": "A molecule parts over two of the surface's atoms (the etchant: HX; the proton's relay: none; the surface: bare β-Si₃N₄(0001); the earlier steps: 2 × HX on one N; the atoms to which its halves are drawn: Si and NH₂)", "what_changes": "the halogen X", "here": "Cl"}], "method": {"slab": "The slab was cut from the bulk crystal, with five atomic planes. Its lowest layers are held at the bulk's places, and their cut bonds are capped with H. Its top was annealed with the learned potential PET-MAD-S 1.6, and r²SCAN+rVV10 then chose among several forms. For this record DFT relaxed all but the 60 held atoms of the slab's 127 (Si₄₅N₆₀H₂₀Cl₂), in a periodic cell of 13.16 by 13.16 Å at 120° (1.50 nm²) that is 25 Å high. The cell's sides and the held atoms' places were set beforehand, with our DFT code, another plane-wave PAW code.", "dft": "Plane-wave PAW DFT in VASP 6.6.1, with a cutoff of 500 eV, the Γ point alone, Gaussian smearing of 0.01 eV and a dipole correction. Each gas is one molecule in a box, at the same cutoff. The PAW datasets are VASP's Cl_h, H_GW, N_GW_new and Si, whose projectors are applied in real space on slabs. Structures were converged on r²SCAN+rVV10's own forces, to 0.03 eV/Å unless a doubt says otherwise, by our optimiser, in which a learned potential only chooses the next point. Each energy is then a single point from a fresh start, with its total moment held at a whole number. Where a closed shell on a slab had orbitals that polarise easily, or a narrow gap, a start with opposed moments was tried too, and a triplet if that won, if the gap was narrow or, in r²SCAN+rVV10, if one atom had filled and empty levels close together. A molecule with a small gap was tried at other total moments. Other methods began from r²SCAN+rVV10's moments, and on a slab kept an open shell's total. The lowest state is given, and that search can miss a lower one. The values in HSE06-D3(BJ), rev-vdW-DF2 and RPBE are such single points on r²SCAN+rVV10's structures, and not those methods' own minima or saddles. RPBE has no dispersion term, so can put a state that dispersion binds, as it does a large adsorbed molecule, far too high. Short launches in RPBE start each run, seed its spins, and print the charges of r²SCAN+rVV10's orbitals, which they then hold still. Their energies and forces, of which VASP can warn, aren't used. HSE06's exact exchange is on VASP's coarser grid (PRECFOCK = Fast), which by an estimate puts about 1% of such cases off by 0.02 to 0.05 eV, or over 10% of a small value.", "search": "Paths were searched with the potential PET-MAD (PET-MAD-S 1.6, learned from r²SCAN without spin), with D3(BJ) added. From 3 choices of reacting atoms it relaxed 111 poses with the bonds half made, tried to climb from 16 of them to saddles, and drove the bonds from 26 other starts, and found 2 paths, repeats included. The choices were of these sorts: over two bonded atoms; over two atoms that aren't bonded. One of the lowest paths was then tried in DFT. Each saddle has a negative curvature in DFT, and was followed down on both sides. A lower path, or another reaction altogether, may exist. Any barrier between the gas and the path's start wasn't searched for in DFT. Beside those counts, a second search from 31 new starts, with another learned potential, offered DFT no further path.", "zero_point_terms": "They are harmonic, from the vibrations of 16 atoms at and around the reacting bonds, with all the others held. DFT's are from central differences of 0.03 Å, which soften the turning of an X–H, so that a free H₂'s or HF's reads up to about 200i cm⁻¹. "}, "known_errors": ["This sort of step hasn't been checked against measurements. Where 17 saddles from the same search were set against experiments, mostly for small molecules on silicon and metals, r²SCAN+rVV10's energy from the gas was off by 0.38 eV on average (70% of their mean size), and too low in 16. These checks, and any counts of repeated searches, are from calculations in our DFT code, another code. The quickest 26 of 28 steps that were searched afresh in both codes had the same sort of outcome, though in one a search found only a part of the path. Their r²SCAN+rVV10 barriers and other energies differed by a mean 0.018 eV (under 2%), and by at most 0.05 eV but for two reaction energies (0.13 and 0.28 eV), whose searches probably found different products. The other 2 weren't compared.", "In a random 44 steps with a whole barrier, a harder search from another seed moved that by a mean 0.04 eV (3%), and lowered no highest saddle by over 0.05 eV, but in two it found only a barrier 0.3 or 0.5 eV (5 or 48%) higher. Of eight with a partial or stray path, it lowered one by 1.05 eV (75% of those barriers' mean). Of 11 with no barrier, it gave a saddle in one. ", "Energies are electronic ones, extrapolated to no smearing, with no zero-point, thermal or entropy terms and no spin–orbit coupling. They hold for this slab and coverage, and the slab's size wasn't varied for this case.", "A surface that earlier steps prepared may not be in its lowest form. "], "doubts": ["This is the cleaved face, whose threefold Si and twofold N atoms have states in the gap. The crystal's own narrow channels run straight through the slab, to its held back."], "reacting_bonds": {"mechanism_searched": "The molecule's Cl goes to Si. Its H goes to NH₂, which leaves as NH₃.", "site_and_mechanism": "over two atoms that aren't bonded", "bonds_to_form": ["Si92–Cl128", "N97–H129"], "bonds_to_break": ["Cl128–H129"], "bonds_free_to_break_or_stay": ["N97–Si70", "N97–Si86"]}, "outcome": "One saddle was found on the path. The step's largest rise is from the path's end to the products apart.", "values": [{"quantity": "barrier", "definition": "The energy of the saddle less that of the path's start.", "eV": {"r²SCAN+rVV10": 0.55, "HSE06-D3(BJ)": 0.56, "rev-vdW-DF2": 0.53, "RPBE": 0.58}, "agreement": "The slab's 3 methods with dispersion span 0.03 eV, or 5% of r²SCAN+rVV10's value.", "zero_point_term_to_add_eV": {"r²SCAN+rVV10": -0.04}}, {"quantity": "saddle's energy from the gas", "definition": "The energy of the saddle less that of the reactants apart. It's negative where the saddle lies below the gas's level.", "eV": {"r²SCAN+rVV10": -0.19, "HSE06-D3(BJ)": -0.2, "rev-vdW-DF2": -0.13, "RPBE": 0.44}, "agreement": "The slab's 3 methods with dispersion agree on the sign, and span 0.07 eV, or 37% of r²SCAN+rVV10's value. RPBE, without dispersion, has the opposite sign to r²SCAN+rVV10.", "zero_point_term_to_add_eV": {"r²SCAN+rVV10": 0.04}}, {"quantity": "reverse barrier", "definition": "The energy of the saddle less that of the path's end.", "eV": {"r²SCAN+rVV10": 2.04, "HSE06-D3(BJ)": 2.16, "rev-vdW-DF2": 1.97, "RPBE": 1.97}, "agreement": "The slab's 3 methods with dispersion span 0.19 eV, or 9% of r²SCAN+rVV10's value.", "zero_point_term_to_add_eV": {"r²SCAN+rVV10": -0.17}}, {"quantity": "largest rise", "definition": "Each method's own largest rise from one state to a later one, between the reactants and the products, among the states that it calculated. In r²SCAN+rVV10 it's from the path's end to the products apart. In r²SCAN+rVV10 its surface after the step lies 0.29 eV above the lowest product found, so a better way to the gas may need up to that much less.", "eV": {"r²SCAN+rVV10": 2.2, "HSE06-D3(BJ)": 2.29, "rev-vdW-DF2": 1.92, "RPBE": 1.1}, "agreement": "The slab's 3 methods with dispersion span 0.37 eV, or 17% of r²SCAN+rVV10's value.", "zero_point_term_to_add_eV": {"r²SCAN+rVV10": -0.17}}, {"quantity": "adsorption energy", "definition": "The energy of the path's start less that of the reactants apart. It's negative where the gas binds, before it reacts. Only places near the reacting sites were searched.", "eV": {"r²SCAN+rVV10": -0.73, "HSE06-D3(BJ)": -0.76, "rev-vdW-DF2": -0.67, "RPBE": -0.13}, "agreement": "The slab's 3 methods with dispersion agree on the sign, and span 0.09 eV, or 12% of r²SCAN+rVV10's value. RPBE, without dispersion, has the same sign as r²SCAN+rVV10.", "zero_point_term_to_add_eV": {"r²SCAN+rVV10": 0.08}}, {"quantity": "reaction energy", "definition": "The energy of the products apart less that of the reactants apart. It's negative where the step releases energy. The surface after was relaxed from this path's end, and may not be in its lowest form.", "eV": {"r²SCAN+rVV10": -0.02, "HSE06-D3(BJ)": -0.07, "rev-vdW-DF2": -0.18, "RPBE": -0.42}, "agreement": "The slab's 3 methods with dispersion agree on the sign, and span 0.16 eV.", "zero_point_term_to_add_eV": {"r²SCAN+rVV10": 0.03}}, {"quantity": "reaction energy to the lowest product found", "definition": "The same equation's energy, to the lowest product found, which another step's search on this surface had reached in another program, and DFT relaxed again here. No path to that product was calculated. This case's series take this value. In it Si70 is bonded to N73, N84 and N55; Si86 is bonded to N95, N80, N101 and Cl124; Si89 is bonded to N83, N101, N95 and Cl128; Cl128 is bonded to Si89. The lowest product also has Si86–N101 formed, which its energy includes.", "eV": {"r²SCAN+rVV10": -0.31, "HSE06-D3(BJ)": -0.34, "rev-vdW-DF2": -0.34, "RPBE": -0.6}, "agreement": "The slab's 3 methods with dispersion agree on the sign, and span 0.03 eV, or 10% of r²SCAN+rVV10's value. RPBE, without dispersion, has the same sign as r²SCAN+rVV10."}, {"quantity": "reaction energy before anything leaves", "definition": "The energy of the path's end less that of the reactants apart.", "eV": {"r²SCAN+rVV10": -2.22, "HSE06-D3(BJ)": -2.36, "rev-vdW-DF2": -2.1, "RPBE": -1.52}, "agreement": "The slab's 3 methods with dispersion agree on the sign, and span 0.26 eV, or 12% of r²SCAN+rVV10's value. RPBE, without dispersion, has the same sign as r²SCAN+rVV10.", "zero_point_term_to_add_eV": {"r²SCAN+rVV10": 0.2}}, {"quantity": "desorption energy of what leaves", "definition": "The energy of the products apart less that of the path's end. It includes the surface's relaxation afterwards, and no barrier to it was searched for. In r²SCAN+rVV10 its surface after the step lies 0.29 eV above the lowest product found, so a better way to the gas may need up to that much less.", "eV": {"r²SCAN+rVV10": 2.2, "HSE06-D3(BJ)": 2.29, "rev-vdW-DF2": 1.92, "RPBE": 1.1}, "agreement": "The slab's 3 methods with dispersion agree on the sign, and span 0.37 eV, or 17% of r²SCAN+rVV10's value. RPBE, without dispersion, has the same sign as r²SCAN+rVV10.", "zero_point_term_to_add_eV": {"r²SCAN+rVV10": -0.17}}], "rate_constants": {"about": "log₁₀ of rates in s⁻¹ over one saddle at one site, by harmonic transition-state theory. Each takes its method's energies, and r²SCAN+rVV10's quantum vibrations of the atoms that the zero-point terms cover, with those under 50 cm⁻¹ raised to that. The spread is that of the methods with dispersion. It isn't the whole error, since tunnelling, other paths, anharmonic motion and the other atoms' entropy are left out. None is given where a barrier is too low for the theory, or from a molecule that the method binds by under 3kT. They haven't been checked against measurements, and aren't rates of growth or etching.", "tables": [{"of": "From the gas over the saddle. It's for a free site and an ideal gas at 1 Torr, and holds while adsorbed molecules mostly desorb again. None is given where they would mostly fill the site. The products lie above this saddle, so the whole step can be far slower. ", "rates": [{"celsius": 250, "log10_per_second": {"r²SCAN+rVV10": 4.2, "HSE06-D3(BJ)": 4.3, "rev-vdW-DF2": 3.7, "RPBE": -1.9}, "spread_in_decades": 0.6}, {"celsius": 600, "log10_per_second": {"r²SCAN+rVV10": 3.8, "HSE06-D3(BJ)": 3.8, "rev-vdW-DF2": 3.5, "RPBE": 0.1}, "spread_in_decades": 0.3}]}, {"of": "From the path's start over the saddle. The molecule can desorb instead, so this doesn't rank gases by how readily they react. The products lie above this saddle, so the whole step can be far slower. ", "rates": [{"celsius": 25, "log10_per_second": {"r²SCAN+rVV10": 4.0, "HSE06-D3(BJ)": 3.8, "rev-vdW-DF2": 4.2, "RPBE": null}, "spread_in_decades": 0.4}, {"celsius": 250, "log10_per_second": {"r²SCAN+rVV10": 7.8, "HSE06-D3(BJ)": 7.7, "rev-vdW-DF2": 7.9, "RPBE": null}, "spread_in_decades": 0.2}, {"celsius": 600, "log10_per_second": {"r²SCAN+rVV10": 9.9, "HSE06-D3(BJ)": 9.8, "rev-vdW-DF2": 10.0, "RPBE": null}, "spread_in_decades": 0.2}]}, {"of": "Backwards from the path's end over the saddle. The molecule can desorb instead, so this doesn't rank gases by how readily they react. ", "rates": [{"celsius": 25, "log10_per_second": {"r²SCAN+rVV10": -18.7, "HSE06-D3(BJ)": -20.8, "rev-vdW-DF2": -17.5, "RPBE": -17.6}, "spread_in_decades": 3.3}, {"celsius": 250, "log10_per_second": {"r²SCAN+rVV10": -4.8, "HSE06-D3(BJ)": -6.0, "rev-vdW-DF2": -4.1, "RPBE": -4.1}, "spread_in_decades": 1.9}, {"celsius": 600, "log10_per_second": {"r²SCAN+rVV10": 2.7, "HSE06-D3(BJ)": 2.0, "rev-vdW-DF2": 3.1, "RPBE": 3.1}, "spread_in_decades": 1.1}]}]}, "states": {"about": "All of these are r²SCAN+rVV10's, unless a key names another method. An atom's number is its place in the cell, and a bonded neighbour is any atom within about 1.3 times the sum of the covalent radii, which at a saddle can be a mere contact. Energies count from the surface before the step, with any arriving gas far away. An imaginary wavenumber is from DFT's curvature along a direction that the optimiser's model gave, so its size is roughly a lower limit. Stiff vibrations are the harmonic ones above 1300 cm⁻¹, of the atoms around the reacting bonds alone. A slab's gap and edges are those of the whole thin slab at its k-points, surface states and underside included, so they aren't the material's own. Where a molecule has no bound empty level, its LUMO is a state of its box. The dipole is the whole cell's, and is positive where its positive end is on top. Bader's charges are from VASP's smooth valence density, in basins that critic2 found, and in tests lay up to 0.23 e from those of our DFT code (about 6% of Si's, and 10% of H's). ", "in_order": [{"state": "the surface before the step", "is": "a minimum", "lengths_Å": {"N97–Si70": 1.85, "N97–Si86": 1.84}, "stiff_vibrations_per_cm": [1550, 3083, 3395], "bonded_neighbours_Å": {"Si70": "N73 1.70, N84 1.71, N55 1.73, N97 1.85", "Si86": "N80 1.71, N95 1.75, N97 1.84, Cl124 2.01", "Si92": "N105 1.59, N77 1.70, N95 1.71", "N97": "H125 1.02, H127 1.04, Si86 1.84, Si70 1.85"}, "bader_charges_e": {"Si70": 3.08, "Si86": 3.03, "Si92": 2.91, "N97": -1.76}, "gap_eV": {"r²SCAN+rVV10": 2.58, "HSE06-D3(BJ)": 3.48}, "band_edges_from_the_vacuum_eV": {"r²SCAN+rVV10": {"highest_filled": -6.05, "lowest_empty": -3.46}, "HSE06-D3(BJ)": {"highest_filled": -6.61, "lowest_empty": -3.12}}, "dipole_e_Å": -1.14}, {"state": "the arriving gas", "is": "a molecule of HCl", "lengths_Å": {"Cl128–H129": 1.28}, "stiff_vibrations_per_cm": [2979], "bonded_neighbours_Å": {"Cl128": "H129 1.28", "H129": "Cl128 1.28"}, "bader_charges_e": {"Cl128": -0.3, "H129": 0.3}, "homo_lumo_gap_eV": {"r²SCAN+rVV10": 7.79, "HSE06-D3(BJ)": 8.3}}, {"state": "the path's start", "is": "a minimum", "energy_eV": -0.73, "lengths_Å": {"Si92–Cl128": 2.44, "N97–H129": 3.64, "Cl128–H129": 1.3, "N97–Si70": 1.85, "N97–Si86": 1.84}, "stiff_vibrations_per_cm": [1545, 2779, 3164, 3384], "bonded_neighbours_Å": {"Si70": "N73 1.70, N84 1.71, N55 1.73, N97 1.85", "Si86": "N80 1.71, N95 1.74, N97 1.84, Cl124 2.02", "Si92": "N105 1.60, N77 1.71, N95 1.74, Cl128 2.44", "N97": "H125 1.02, H127 1.04, Si86 1.84, Si70 1.85", "Cl128": "H129 1.30, Si92 2.44", "H129": "Cl128 1.30"}, "bader_charges_e": {"Si70": 3.08, "Si86": 3.02, "Si92": 2.96, "N97": -1.8, "Cl128": -0.28, "H129": 0.32, "sum over the atoms from the gas": 0.03}, "gap_eV": {"r²SCAN+rVV10": 2.62, "HSE06-D3(BJ)": 3.52}, "dipole_e_Å": -0.73}, {"state": "the saddle", "is": "a saddle", "energy_eV": -0.19, "lengths_Å": {"Si92–Cl128": 2.33, "N97–H129": 2.15, "Cl128–H129": 1.31, "N97–Si70": 1.75, "N97–Si86": 2.7}, "angles_deg": {"H129–Cl128–Si92": 86, "Cl128–H129–N97": 136, "Si70–N97–H129": 135, "Si86–N97–H129": 79}, "imaginary_wavenumber_per_cm": 367, "stiff_vibrations_per_cm": [1552, 2587, 3359, 3432], "bonded_neighbours_Å": {"Si70": "N73 1.71, N84 1.73, N55 1.75, N97 1.75", "Si86": "N80 1.73, N95 1.75, N101 1.83, Cl124 2.03", "Si92": "N105 1.61, N77 1.72, N95 1.74, Cl128 2.33", "N97": "H127 1.02, H125 1.02, Si70 1.75", "Cl128": "H129 1.31, Si92 2.33", "H129": "Cl128 1.31"}, "bader_charges_e": {"Si70": 3.09, "Si86": 3.01, "Si92": 2.99, "N97": -1.64, "Cl128": -0.37, "H129": 0.39}, "gap_eV": {"r²SCAN+rVV10": 1.51, "HSE06-D3(BJ)": 2.37}, "dipole_e_Å": -0.89, "other_bonds_since_the_reactants": "Si86–N101 formed"}, {"state": "the path's end", "is": "a minimum", "energy_eV": -2.22, "lengths_Å": {"Si92–Cl128": 2.02, "N97–H129": 1.03, "Cl128–H129": 3.07, "N97–Si70": 1.82, "N97–Si86": 3.0}, "stiff_vibrations_per_cm": [1395, 1561, 1651, 3218, 3310, 3392], "bonded_neighbours_Å": {"Si70": "N73 1.69, N84 1.70, N55 1.73, N97 1.82", "Si86": "N95 1.71, N101 1.72, N80 1.75, Cl124 2.03", "Si92": "N105 1.70, N95 1.73, N77 1.73, Cl128 2.02", "N97": "H127 1.02, H129 1.03, H125 1.03, Si70 1.82", "Cl128": "Si92 2.02", "H129": "N97 1.03"}, "bader_charges_e": {"Si70": 3.09, "Si86": 3.03, "Si92": 3.04, "N97": -1.57, "Cl128": -0.75, "H129": 0.52}, "gap_eV": {"r²SCAN+rVV10": 2.73, "HSE06-D3(BJ)": 3.64}, "dipole_e_Å": -1.17, "other_bonds_since_the_reactants": "Si86–N101 and Si89–N105 formed"}, {"state": "the surface after the step", "is": "a minimum", "lengths_Å": {"Si92–Cl128": 2.02}, "bonded_neighbours_Å": {"Si70": "N73 1.65, N84 1.66, N55 1.69", "Si86": "N95 1.68, N101 1.75, N80 1.76, Cl124 2.02", "Si92": "N95 1.70, N105 1.72, N77 1.74, Cl128 2.02", "Cl128": "Si92 2.02"}, "bader_charges_e": {"Si70": 2.93, "Si86": 3.04, "Si92": 3.05, "Cl128": -0.75}, "gap_eV": {"r²SCAN+rVV10": 2.25, "HSE06-D3(BJ)": 3.17}, "band_edges_from_the_vacuum_eV": {"r²SCAN+rVV10": {"highest_filled": -6.42, "lowest_empty": -4.17}, "HSE06-D3(BJ)": {"highest_filled": -6.99, "lowest_empty": -3.82}}, "dipole_e_Å": -1.42, "other_bonds_since_the_reactants": "Si86–N101 and Si89–N105 formed"}, {"state": "the leaving gas", "is": "a molecule of NH₃", "lengths_Å": {"N97–H129": 1.01}, "stiff_vibrations_per_cm": [1665, 1666, 3455, 3577, 3578], "bonded_neighbours_Å": {"N97": "H129 1.01, H127 1.01, H125 1.01", "H129": "N97 1.01"}, "bader_charges_e": {"N97": -1.25, "H129": 0.41}, "homo_lumo_gap_eV": {"r²SCAN+rVV10": 6.2, "HSE06-D3(BJ)": 6.75}}]}, "structures": {"about": "Positions in Å of the reacting groups and the atoms that hold them, with the vacuum along +z. The minima and saddles are r²SCAN+rVV10's. The slab is periodic in its plane, so two bonded atoms may be printed a cell apart.", "the path's start": "N55 -0.22 9.97 10.11; Si70 -1.24 10.02 11.51; N73 -2.20 11.41 11.63; N77 0.22 12.71 11.57; N80 1.96 8.99 11.60; N84 -2.20 8.61 11.61; Si86 1.67 9.84 13.05; Si92 1.33 12.94 12.86; N95 2.21 11.49 13.21; N97 -0.16 10.01 13.00; N101 4.53 10.00 12.99; N105 2.16 14.30 13.03; Cl124 1.91 8.94 14.85; H125 -0.47 10.81 13.57; H127 -0.49 9.22 13.58; Cl128 -0.06 12.87 14.86; H129 0.93 12.39 15.55", "the saddle": "N55 -0.22 9.95 10.12; Si70 -1.21 10.01 11.56; N73 -2.20 11.40 11.62; N77 0.23 12.72 11.58; N80 2.03 8.98 11.61; N84 -2.25 8.62 11.60; Si86 2.48 9.79 13.06; Si92 1.31 12.90 12.90; N95 2.32 11.53 13.22; N97 -0.22 9.93 13.00; N101 4.28 10.03 12.88; N105 2.18 14.25 13.02; Cl124 2.10 8.94 14.87; H125 -0.90 10.04 13.76; H127 0.07 8.96 13.13; Cl128 0.09 12.54 14.86; H129 0.24 11.26 14.62", "the path's end": "N55 -0.22 9.97 10.13; Si70 -1.30 10.00 11.49; N73 -2.23 11.41 11.59; N77 0.19 12.83 11.61; N80 1.97 8.96 11.64; N84 -2.25 8.60 11.60; Si86 2.59 9.77 13.07; Si92 1.14 12.84 13.06; N95 2.00 11.36 13.24; N97 -0.41 9.93 13.06; N101 4.20 10.30 12.80; N105 2.58 13.70 12.82; Cl124 2.18 8.82 14.83; H125 -1.08 10.12 13.82; H127 -0.02 9.00 13.26; Cl128 0.15 13.18 14.79; H129 0.37 10.60 13.15"}, "run_times": ["search for the lowest product with the learned potential PET-MAD and D3(BJ), 2 runs (125 to 127 atoms): 364 to 498 s each on 16 vCPUs (AMD EPYC).", "r²SCAN+rVV10 relaxation in VASP, with the learned potential PET-MAD choosing the steps, 2 runs (123 to 125 atoms): 461 to 1,752 s each on 16 vCPUs (AMD EPYC).", "r²SCAN+rVV10 single point in VASP, after a rough start in RPBE, 13 runs (123 to 129 atoms): 206 to 432 s each on 32 vCPUs (AMD EPYC, Intel Xeon).", "r²SCAN+rVV10 relaxation of a molecule in VASP, with the learned potential PET-MAD choosing the steps, 3 runs (2 to 4 atoms): 57 to 99 s each on 8 vCPUs (AMD EPYC, Intel Xeon).", "r²SCAN+rVV10 single point of a molecule in VASP, after a rough start in RPBE, 3 runs (2 to 4 atoms): 91 to 98 s each on 8 vCPUs (AMD EPYC, Intel Xeon).", "r²SCAN+rVV10 relaxation in VASP, with the learned potential PET-MAD choosing the steps, 8 runs (125 to 129 atoms): 163 to 1,367 s each on 32 vCPUs (AMD EPYC).", "relaxations with the learned potential PET-MAD and D3(BJ) (127 atoms): 448 s on 8 vCPUs (AMD EPYC).", "search for the step's paths with the learned potential PET-MAD and D3(BJ) (129 atoms): 9,345 s on 16 vCPUs (AMD EPYC).", "starts for a second search with the learned potential PET-MAD and D3(BJ) (129 atoms): 433 s on 8 vCPUs (AMD EPYC).", "searches for saddles and their ends with a learned potential, and not DFT (129 atoms): 170 s on one shared H100.", "r²SCAN+rVV10 search for saddles and their ends in VASP, with the learned potential PET-MAD choosing the steps (129 atoms): 3,755 s on 32 vCPUs (AMD EPYC).", "rev-vdW-DF2 single point in VASP, after a rough start in RPBE, 6 runs (125 to 129 atoms): 159 to 207 s each on 16 vCPUs (AMD EPYC, Intel Xeon).", "RPBE single point in VASP, after a rough start in RPBE, 6 runs (125 to 129 atoms): 146 to 215 s each on 16 vCPUs (AMD EPYC, Intel Xeon).", "HSE06-D3(BJ) single point in VASP, after a rough start in RPBE, 6 runs (125 to 129 atoms): 359 to 936 s each on 32 vCPUs (AMD EPYC, Intel Xeon).", "rev-vdW-DF2 single point of a molecule in VASP, after a rough start in RPBE, 2 runs (2 to 4 atoms): 33 to 48 s each on 8 vCPUs (AMD EPYC, Intel Xeon).", "RPBE single point of a molecule in VASP, after a rough start in RPBE, 2 runs (2 to 4 atoms): 24 to 26 s each on 8 vCPUs (AMD EPYC).", "HSE06-D3(BJ) single point of a molecule in VASP, after a rough start in RPBE, 2 runs (2 to 4 atoms): 27 to 37 s each on 8 vCPUs (AMD EPYC, Intel Xeon).", "r²SCAN+rVV10 force constants by finite differences in VASP, 5 runs (125 to 129 atoms): 4,993 to 7,860 s each on 32 vCPUs (AMD EPYC).", "r²SCAN+rVV10 force constants by finite differences in VASP, 2 runs (2 to 4 atoms): 359 to 653 s each on 8 vCPUs (AMD EPYC)."]}